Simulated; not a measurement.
{"material": "amorphous Si₅₉Ge₂₄Al₁₇ oxide", "family": "silicate glasses and oxynitrides", "design": {"base": "Si", "second": "Al", "second_percent": 17, "third": "Ge", "third_percent": 24, "fourth": null, "fourth_percent": 0, "nitrogen": 0}, "nominal_atomic_percent": {"Al": 5.83, "Ge": 8.23, "O": 65.69, "Si": 20.24}, "method": "The learned potential PET-MAD-S 1.6 cooled 6 melts of about 99 atoms (starting temperature 3800 to 4400 K) at 84 to 96 K/ps, with its pressure corrected to DFT's, to 45% of their starting temperature, and then to 300 K in a few ps. r²SCAN+rVV10 then relaxed each glass's atoms and volume at 0 K. Springs kept the hot anions from pairing. So fast a quench leaves more disorder than a real glass has, and the composition may really crystallise or unmix. VASP then calculated the cells in r²SCAN+rVV10 at one k-point, without spin. A cell counts as relaxed if no force is over 0.15 eV/Å. A learned potential proposes how the ions follow a strain or a field, and directions in which it slides are pinned. That can leave one cell's modulus a fifth too high. The moduli are Voigt's averages, an upper bound. Neighbours are counted within 1.32 times the cation's usual distance to its three nearest anions, and their means are over the cations. The mean bond length averages each kind of bond's median. The formation energy is from the elements' crystals and molecules, whose runs had their own cutoff and k-meshes, with no correction. The electrons' responses are plain r²SCAN's. The spectrum is of independent electrons on a finer mesh, with the empty bands raised by HSE06's shift. Tauc's line is fitted where α is 30,000 to 100,000 per cm, and no gap is given where it ends well below the cells' lowest transitions. The index is at 633 nm, from ε∞ in a finite field, with that spectrum's dispersion.", "check_against_measurements": {"summary": "Against measurements on dense films and bulk glasses of oxides and oxynitrides, this method's mean error, and its root-mean-square error in a change, were: density 1% low and 5% (45 cases); Young's modulus 18% low and 21% (29 cases); index 1% high and 3% (34 cases); dielectric constant κ 3% low and 37% (76 cases); Tauc gap 13% low and 23% (31 cases, and 1 with no value). Over amorphous materials of all sorts, they were 1% high and 2% for 50 bond lengths, and 1% high and 13% for 53 coordination numbers. No formation energy or thermal conductivity was compared.", "properties": {"density": {"bar": "met", "least_change_taken_as_resolved": "12%"}, "Young's modulus": {"bar": "missed, with an error in a change of 21% (23% among films), against a bar of 11% and 64% for predicting no change", "least_change_taken_as_resolved": "26%"}, "refractive index": {"bar": "missed, with an error in a change of 4.1% among films, against a bar of 3.5% and 19% for predicting no change", "least_change_taken_as_resolved": "7%"}, "dielectric constant κ": {"bar": "missed, with an error in a change of 37% (45% among films), against a bar of 15% and 90% for predicting no change", "least_change_taken_as_resolved": "57%"}, "Tauc gap": {"bar": "missed, with an error in a change of 23%, against a bar of 9% and 39% for predicting no change", "least_change_taken_as_resolved": "26%"}, "mean bond length": {"bar": "missed, with an error in a change of 2.7% among films, against a bar of 2% and 22% for predicting no change", "least_change_taken_as_resolved": "4%"}, "mean coordination number": {"bar": "missed, with an error in a change of 13% (15% among films), against a bar of 10% and 69% for predicting no change", "least_change_taken_as_resolved": "17%"}}}, "density_g_per_cm3": {"mean": 2.688, "standard_error": 0.041, "cells": 6}, "youngs_modulus_gpa": {"mean": 64.742, "standard_error": 2.029, "cells": 6}, "refractive_index": {"mean": 1.529, "standard_error": 0.011, "cells": 4}, "static_dielectric_constant": {"mean": 4.654, "standard_error": 0.118, "cells": 4}, "tauc_gap_ev": {"mean": 5.73, "standard_error": 0.307, "cells": 4}, "mean_coordination": {"mean": 4.034, "standard_error": 0.023, "cells": 6}, "mean_bond_length_angstrom": {"mean": 1.676, "standard_error": 0.005, "cells": 6}, "formation_energy_ev_per_atom": {"mean": -2.665, "standard_error": 0.012, "cells": 6}, "reuss_lower_bound_on_youngs_modulus_gpa": 58.462, "neighbours": {"Al": {"O": {"number": 4.059, "median_distance_angstrom": 1.769}}, "Ge": {"O": {"number": 4.082, "median_distance_angstrom": 1.746}}, "O": {"Al": {"number": 0.355, "median_distance_angstrom": 1.769}, "Ge": {"number": 0.514, "median_distance_angstrom": 1.746}, "Si": {"number": 1.237, "median_distance_angstrom": 1.62}}, "Si": {"O": {"number": 4.008, "median_distance_angstrom": 1.62}}}, "spectrum": {"note": "Near and below the gap it includes the defect states that so fast a quench leaves.", "photon_energy_ev": [4.7, 5.2, 5.7, 6.2, 6.7, 7.2, 7.7, 8.2, 8.7], "epsilon_2": [0.0, 0.007, 0.028, 0.083, 0.165, 0.323, 0.537, 0.634, 0.711]}, "notes_on_the_results": {"remarks": ["HSE06's highest filled and lowest empty levels at Γ, which may be a defect's, lie 5.01, 5.07, 5.42, 5.41 eV apart in the cells. It puts the six levels on each side of the gap 1.30 eV further apart, on average, than r²SCAN does.", "Tauc's line is fitted to the cells' mean r²SCAN spectrum of independent electrons, raised by that much, where α is 30,000 to 100,000 cm⁻¹. α first reaches 10,000 cm⁻¹ at 6.05 eV and 100,000 cm⁻¹ at 7.50 eV.", "The cells' own indices are 1.550, 1.544, 1.503, 1.518, and those cells' mean density is 2.692 g/cm³."]}, "run_times": ["melt and quench on the learned potential PET-MAD-S 1.6 (with VASP's single points, to correct its pressure), 6 runs (97 to 99 atoms): 3,334 to 6,140 s each on 4 vCPUs (Intel Xeon).", "r²SCAN+rVV10 relaxation in VASP, 6 runs (97 to 99 atoms): 434 to 1,118 s each on 16 vCPUs (AMD EPYC, Intel Xeon).", "r²SCAN response to a field in VASP, 4 runs (99 atoms): 1,416 to 2,060 s each on 16 vCPUs (AMD EPYC, Intel Xeon).", "r²SCAN response to a field in VASP (again, by damped steps, as the Born charges had missed their sum rule), 4 runs (99 atoms): 1,408 to 2,611 s each on 16 vCPUs (AMD EPYC, Intel Xeon).", "r²SCAN+rVV10 force constants in VASP, 4 runs (99 atoms): 953 to 1,674 s each on 16 vCPUs (AMD EPYC, Intel Xeon).", "r²SCAN+rVV10 elastic constants in VASP, 6 runs (97 to 99 atoms): 1,324 to 3,629 s each on 16 vCPUs (AMD EPYC, Intel Xeon).", "HSE06 levels in VASP, 4 runs (99 atoms): 147 to 240 s each on 16 vCPUs (AMD EPYC, Intel Xeon).", "r²SCAN optical spectrum in VASP, 4 runs (99 atoms): 537 to 748 s each on 16 vCPUs (AMD EPYC, Intel Xeon)."]}